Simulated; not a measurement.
{"defect": "Hf in place of In", "place": "0.8 Å into the amorphous In₃GaZn₂O₈ from interface 2, amorphous In₃GaZn₂O₈ over amorphous HfO₂", "stack": "amorphous HfO₂ on amorphous In₃GaZn₂O₈", "series": ["an impurity on one In site of amorphous In₃GaZn₂O₈ (at atom In39) in a stack of amorphous HfO₂ on amorphous In₃GaZn₂O₈, by its element"], "model": "The clean cell has 260 atoms and is 11.0 × 11.0 Å in the plane. It repeats 14 Å of amorphous In₃GaZn₂O₈ and 12 Å of amorphous HfO₂, with no vacuum. The periodic stack has 14 Å of amorphous In₃GaZn₂O₈ and 12 Å of amorphous HfO₂, with two abrupt interfaces and no hydrogen. Both glasses were melted and quenched together, with walls to keep their cations from mixing, on the learned potential NEP89, and then annealed on the learned potential PET-MAD, while a restraint kept the layers from polarising along the normal. This one was chosen from 8 that r²SCAN relaxed, by their energies, gaps, built-in fields and odd coordinations. It was quenched as InGaZnO₄, and In then replaced half of the Ga, evenly in depth and on the sites with more neighbours. r²SCAN aged it by keeping whichever of 812 local disturbances lowered it, and relaxed its atoms and its period at a fixed area. The glass rearranged on that replacement, with atoms moving by up to 2.3 Å, so a site may have other neighbours than in the InGaZnO₄ stack. The disorder of so small a cell leaves a built-in field of about 0.4 V/nm in the amorphous In₃GaZn₂O₈, in r²SCAN. It is one model of many possible local structures.", "method": "Plane-wave PAW DFT in our DFT code, with waves that fade out about a cutoff of 510 eV and end at 561, the one k-point (¼, ¼, ¼) and 0.01 eV of Gaussian smearing. The meta-GGA r²SCAN and the screened hybrid HSE06 each relaxed all the atoms, at a fixed lattice. The learned potential PET-MAD, which knows no charge, relaxed 46 starts near this site and proposed 10 forms. Rough neutral single points, and then the relaxed states' orbitals, suggested which charges could be stable with the Fermi level between about -0.2 and 3.9 eV on HSE06's scale below. No charge past ±4 was tried, nor past ±2 in a cell that differs from the clean one only by an O atom or an added H. r²SCAN relaxed the likeliest forms, and some that were built by rule, with the charge +1 or 0. In each charge that it held, it also relaxed any new form among the lowest two that another learned potential found from those forms and 32 or more distortions. That search had two rounds, whose starts and forms are counted together, repeats included. The second had more and other distortions, and handed up to twice as many forms to r²SCAN. HSE06 relaxed the lowest of them and further starts, with the charge +1 or 0. Each charge's lowest state was then solved again, in every functional, with a free spin and a search for lower electronic states. A charge counts only if it stays at the defect. Its periodic images are removed by this study's own solution of Komsa and Pasquarello's model, with a Gaussian charge and a fitted dipole between layers of calculated permittivity, lined up at the far atoms. As a check, HSE06 relaxed each state again in a cell of twice the area, without that search. A layer's band edges are calculated apart, in the same functional on a k-mesh, and lined up by the potential at its inner atoms. They are the bulk material's, and lack a thin layer's confinement, though a monolayer's are those of the lone sheet. A crystal's have r²SCAN's shift from spin–orbit coupling, which nothing else has, and a glass's lie in the tails of its bands. No energy has vibrations or temperature.", "known_errors": "Against 10 measured levels of dangling bonds at Si and SiC under SiO₂, HSE06 was 0.58 eV off on average (28% of the gap). That failed our check, as it did no better between like cases than predicting no change. On Si its +1/0 levels were on average 0.31 eV too low (28%), and its 0/−1 levels 0.13 eV too high (12%). On SiC those of a C adatom over a second-layer C, which may not be the measured centre, were 2.01 eV too high (62%). Against 46 measured levels of main-group defects in bulk crystals, placed in the middle of such stacks' channels, HSE06 gave a value for 43, and was 0.13 eV off on average (7% of the gap). That missed our marks, but beat predicting no change between like cases. Against 24 measured levels of transition metals placed likewise, HSE06 was 0.18 eV off on average (13% of the gap). That passed our check. Against 9 measured levels in insulators, which are less surely assigned, HSE06 gave a value for 7, and was 0.54 eV off on average (8% of the insulator's calculated gap), mostly too low. That missed our marks, but beat predicting no change between like cases. Against 36 measured valence offsets at insulators, HSE06 was 0.73 eV off on average (36% of their size), mostly too low. That missed our marks, but beat predicting no change between like cases. HSE06's isotropic hyperfine couplings were a median of 22% from 9 measured ones. That missed our marks, but beat predicting no change between like cases. A 4×4 k-mesh moved r²SCAN's formation energies of seven defects by up to 0.03 eV (about 1%) in a stack on Si that is 12 Å wide, and a Si vacancy's by 0.18 eV (about 5%) in one of 11 Å. The search for forms had one round unless the method says two, and it can miss a lower one, above all in a glass. After one round, a harder search put some charge over 0.1 eV lower in r²SCAN in 18 of 70 random defects, by 0.55 eV on average (19% of those formation energies) and up to 1.3. After two, a third round did so in 8 of 50 others, by 0.47 eV on average (23% of those formation energies) and up to 1.0. A state with fewer than two unpaired electrons had our DFT code's light search for lower electronic states, and its standard one lowered none of 180 such states. In 139 defects, VASP's r²SCAN levels on the same structures differed by 0.02 eV on average (0.8% of the first layer's HSE06 gap).", "notes": ["None of the other charges that were tried gave HSE06 a deep level in that range. This cell can't show a shallow level."], "conventions": "Edges, levels and orbitals count from each functional's own valence edge of amorphous In₃GaZn₂O₈, where that layer comes nearest to the defect. A formation energy has the Fermi level there, and exchanges atoms with hcp Hf and tetragonal In. A solid element has its r²SCAN structure, a dense k-mesh, and no spin unless it's Cr, Mn, Fe, Co or Ni. A hybrid's energy for a metal is a doubtful zero, as the program often warned there of an unstable state, and its search lowered Co and Ni by 0.1 to 0.3 eV an atom. Atoms keep their numbers in the clean stack. The near atoms' places count from the defect's centre, with z across the layers. Each is at its periodic image nearest that, so a bond may cross the cell's edge. An IAO charge is an atom's charge in our DFT code's intrinsic atomic orbitals.", "the_site_in_the_clean_stack_in_HSE06": {"atoms": [{"atom": "In39", "bonds_angstrom": ["O 2.118", "O 2.139", "O 2.157", "O 2.259", "O 2.313", "O 2.335"], "iao_charge": 1.18}]}, "band_edges_eV": {"HSE06": {"amorphous In₃GaZn₂O₈": {"valence": 0.0, "conduction": 2.26}, "amorphous HfO₂": {"valence": 0.01, "conduction": 5.56}}, "HISS": {"amorphous In₃GaZn₂O₈": {"valence": 0.0, "conduction": 3.19}, "amorphous HfO₂": {"valence": 0.0, "conduction": 6.36}}, "TASK": {"amorphous In₃GaZn₂O₈": {"valence": 0.0, "conduction": 2.07}, "amorphous HfO₂": {"valence": -0.18, "conduction": 5.14}}, "r²SCAN": {"amorphous In₃GaZn₂O₈": {"valence": 0.0, "conduction": 1.18}, "amorphous HfO₂": {"valence": -0.1, "conduction": 4.35}}}, "lowest held charges as the Fermi level rises through the gap of amorphous In₃GaZn₂O₈": {"HSE06": ["+1"], "HISS": ["+1"], "TASK": ["+1"], "r²SCAN": ["+1"]}, "charge_states": [{"charge": "+1", "formation_energy_eV": {"HSE06": -8.0, "HISS": -8.69, "r²SCAN": -6.99}, "in_HSE06": {"net_spin_moment_mu_B": 0, "atoms": [{"atom": "Hf261", "bonds_angstrom": {"O125": 2.045, "O61": 2.103, "O70": 2.122, "O225": 2.149, "O102": 2.265, "O204": 2.342, "O181": 2.403}, "iao_charge": 1.61}, {"atom": "Hf158", "bonds_angstrom": {"O226": 1.998, "O194": 2.022, "O258": 2.055, "O223": 2.104, "O241": 2.26, "O100": 2.271}, "iao_charge": 1.58, "iao_charge_in_the_clean_stack": 1.59}, {"atom": "O219", "bonds_angstrom": {"Hf166": 2.074, "Hf162": 2.103, "Hf145": 2.144}, "bond_angles_degrees": [103.6, 106.6, 114.0], "iao_charge": -0.78, "iao_charge_in_the_clean_stack": -0.8}], "new_bonds_angstrom": {"O61–Hf261": 2.1, "O70–Hf261": 2.12, "O99–Hf162": 2.81, "O102–Hf261": 2.26, "O125–Hf261": 2.05, "O181–Hf261": 2.4, "O204–Hf261": 2.34, "O225–Hf261": 2.15}, "broken_bonds_angstrom": {"Hf158–O219": 3.05}, "largest_move_of_a_host_atom_angstrom": {"within 5 Å": 0.57, "beyond": 0.14}, "included_correction_for_periodic_images_eV": 0.07, "near_atoms_angstrom": {"Hf261": [0.0, 0.0, 0.0], "O125": [-1.55, -1.09, -0.76], "O61": [1.19, -1.23, -1.22], "O70": [-0.2, -1.42, 1.56], "O225": [1.24, 1.25, -1.23], "O102": [-0.33, 1.26, 1.85], "O204": [-1.21, 1.32, -1.51], "O181": [2.05, 0.61, 1.09], "Zn50": [-2.26, -1.56, 1.58], "Ga7": [2.44, 2.13, 0.0], "Hf162": [-2.06, -0.24, -2.68], "Hf150": [2.7, -0.02, -2.18], "O96": [-3.02, 0.33, 1.69], "O107": [1.06, 3.43, 0.17], "Zn52": [-1.69, 0.52, 3.16], "Hf145": [0.22, 2.28, -2.82], "In32": [0.12, -3.51, 0.98], "O219": [-0.76, 0.76, -3.98], "O258": [1.89, 1.29, -3.64], "O100": [2.12, -1.27, -3.68], "Hf158": [1.89, 0.21, -5.39], "Hf166": [-2.02, 1.51, -5.45], "O194": [0.34, -0.01, -6.67], "O226": [3.84, -0.04, -5.75], "O241": [2.17, -1.78, -6.43], "O223": [2.02, 2.04, -6.42]}}, "change of HSE06's formation energy in a cell of twice the area, eV": -0.04}], "to_add_to_HSE06's_formation_energies_eV": {"with Hf from amorphous HfO₂ that is in equilibrium with the element O": 10.39}, "charges_tried_and_not_held": {"HSE06": {"0": "an electron lay in the stack's own empty states, wholly or in part"}, "r²SCAN": {"0": "an electron lay in the stack's own empty states, wholly or in part"}}, "agreement_of_the_functionals": {"formation_energies_of_one_sign": "1 of 1"}, "run_times": ["r²SCAN relaxation in our DFT code, 7 runs (260 atoms): 135 to 2,320 s each on 16 vCPUs (AMD EPYC, AMD EPYC 9755, Intel Xeon).", "search of the defect's forms with the learned potential PET-MAD, 2 runs (260 atoms): 226 to 279 s each on 16 vCPUs (AMD EPYC, Intel Xeon).", "r²SCAN single point with a search for lower states in our DFT code, 2 runs (260 atoms): 209 to 829 s each on 32 vCPUs (AMD EPYC, Intel Xeon).", "r²SCAN rough single points on the proposed forms in our DFT code, 4 runs (260 atoms): 51 to 267 s each on 16 vCPUs (AMD EPYC, Intel Xeon).", "relaxations with a learned potential, and not DFT, 2 runs (260 atoms): 9 to 17 s each on one shared H100.", "HSE06 relaxation in our DFT code (260 atoms): 35 s on one H200.", "HSE06 single point with a search for lower states in our DFT code, 2 runs (260 atoms): 1,199 to 1,267 s each on 32 vCPUs (AMD EPYC).", "HSE06 relaxation in our DFT code, 2 runs (260 atoms): 717 to 1,700 s each on 32 vCPUs (AMD EPYC 9755).", "HISS single point with a search for lower states in our DFT code (260 atoms): 84 s on one H100.", "HISS single point with a search for lower states in our DFT code (260 atoms): 1,479 s on 32 vCPUs (AMD EPYC).", "TASK single point with a search for lower states in our DFT code (260 atoms): 19 s on one H100.", "TASK single point with a search for lower states in our DFT code (260 atoms): 177 s on 32 vCPUs (AMD EPYC).", "r²SCAN relaxation in our DFT code (260 atoms): 14 s on one H100.", "HSE06 relaxation in our DFT code, 2 runs (520 atoms): 41 to 64 s each on one H100."]}